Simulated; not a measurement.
{"film": "amorphous ZnSnO₃", "guest": "Hf", "method": "Plane-wave PAW DFT in our DFT code, at Γ, in fixed periodic cells with one added atom of the guest. Many starts were proposed by a learned potential, and r²SCAN found every structure here, with a cutoff of 330 eV, coarse grids and a held total spin. Energies are single points at those structures, with a free spin and the program's search for lower electronic states, in r²SCAN, r²SCAN+rVV10 and PBEsol at 570 eV, and in HSE06 and DD-PBE0 at 510 eV. (The cutoffs are smooth, and the program's warnings quote their upper ends, 10% higher.) Another method may prefer another site, spin or path than r²SCAN's. DD-PBE0 is PBE0 with 1/ε∞ of exact exchange, here 0.24. A full shell with a wide gap was tested for a magnetic state only in r²SCAN. There is no spin–orbit coupling, and no thermal or zero-point term. A cell's highest filled and lowest empty Kohn–Sham levels are given where they lie at the guest, shifted for its images, which can put them outside the gap.", "cells": "The film is modelled by 6 periodic cells, with no surface, which were chosen from 8 for a low energy and a wide gap. First the learned potential PET-MAD-S 1.6 quenched them from the melt at a median rate of about 60 K/ps, with springs to keep hot anions from pairing. r²SCAN, in an earlier build of our DFT code, then aged each by keeping whichever of over 100 local disturbances lowered it, and r²SCAN+rVV10 relaxed it to zero stress. This record uses 2 of them.", "check_against_measurements": "We found no measured energy of solution or charge level to check these against. Ten ions' bonds in silica, two silicate glasses and As₂Se₃ were a mean of 3.7% from those in X-ray absorption, and mostly too long, which missed our mark of 3%. The measured ions have compensating charges nearby, which these lack, and six are in a glass of another composition.", "known_errors": "Cells scatter by a median 0.14 eV, and in 10 trials another seed's first search moved the stablest energy by a mean of 0.15 eV (each about 6% of a typical one), and at worst by 0.65 eV. In cells four times as large, 9 energies at charge +1 moved by a mean of 0.02 eV (about 1%), 16 at +2 by 0.10 eV (2%), and 10 at higher charges by 0.25 eV (5%), and at worst by 0.53 eV. About a tenth of charged sites have a potential that is centred away from the guest, and can be further off. VASP's r²SCAN, at the same structures, differed from 21 energies of solution by a mean of 0.04 eV (1.5%). A search twice as hard found a site over 0.1 eV lower for 16 of 81 charges, and ended that much higher for 3. Real films have rarer and deeper sites, and other defects, than a few small cells do, and their density may differ.", "film_alone": {"atoms_in_a_cell": {"O": 63, "Sn": 21, "Zn": 21}, "density_g_per_cm3": 6.42, "r²SCAN_permittivity_at_Γ_as_a_median_of_three_cells": {"static": 15.03, "optical": 4.12}, "gap_at_Γ_eV": {"r²SCAN": 1.27, "r²SCAN+rVV10": 1.23, "PBEsol": 0.72, "HSE06": 2.41, "DD-PBE0": 3.04}}, "definitions": "An energy of solution is that of moving one atom from its own crystal (hcp Hf, relaxed in each semilocal method on a dense mesh), or from the vacuum, to the lowest site found in a cell. Any electrons go to or from the middle of that method's gap. A real contact sets another Fermi level, and each eV higher adds the charge × 1 eV, so a negative energy needn't mean that the metal dissolves. A charge is the whole cell's, and needn't be the guest's oxidation state. Its images are corrected by Kumagai and Oba's scheme. Charges from 0 to +4 were tried. A learned potential relaxed over 100 starts in a cell, in its voids and its bonds, and at each charge r²SCAN relaxed the lowest few and some others. In cell 1 r²SCAN also started from low sites found there for Ti. In cell 2 r²SCAN also started from low sites found there for Ti. The guest replaces no atom, so a slow reaction with the film could end lower. A charge has values only if r²SCAN leaves no loose electron, hole or spin in the film in at least half of the cells, though the film's own bonds may take up or give a pair of electrons. A level under 0 or over the gap lies in a band. Two of the film's atoms count as bonded up to 0.33 Å over their covalent radii's sum, unless both are Si, Ge, B or P and they share two or more N, O or C neighbours. A bond is listed as broken or made only if their distance also changes by over 0.5 Å, and a metal's contacts with metals, Si or Ge aren't listed.", "stablest_charge_at_mid-gap": {"r²SCAN": "+4", "r²SCAN+rVV10": "+4", "PBEsol": "+4", "HSE06": "+4", "DD-PBE0": "+4"}, "its_mean_energy_of_solution_eV": {"from_its_crystal": {"r²SCAN": -9.28, "r²SCAN+rVV10": -9.56, "PBEsol": -9.34}, "from_the_free_atom": {"r²SCAN": -15.64, "r²SCAN+rVV10": -16.24, "PBEsol": -16.4, "HSE06": -16.35, "DD-PBE0": -16.43}}, "references'_moments_μB": {"the_free_atom": 2.0}, "methods_agree_on": {"the_sign_from_its_crystal": true, "the_sign_from_the_free_atom": true}, "by_charge": {"+4": {"mean_from_its_crystal_eV": {"r²SCAN": -9.28, "r²SCAN+rVV10": -9.56, "PBEsol": -9.34}, "mean_from_the_free_atom_eV": {"r²SCAN": -15.64, "r²SCAN+rVV10": -16.24, "PBEsol": -16.4, "HSE06": -16.35, "DD-PBE0": -16.43}, "r²SCAN_lowest_sites": {"cell 1": {"from_its_crystal_eV": -8.88, "charge_correction_in_that_eV": 1.75, "film's_bonds_changed": {"broken": {"Zn–O": 6}, "made": {"Zn–O": 6}}, "neighbours_Å": "O 1.96, O 2.00, O 2.01, O 2.02, O 2.21, O 2.60", "guest's_Bader_charge_e": 2.7, "cell's_moment_μB": 0, "atoms_within_3.6_Å_of_the_guest_xyz": "O -1.83 -0.04 -0.69; O 0.98 1.49 -0.92; O 0.78 -1.55 -1.02; O 1.30 -0.56 1.45; O -1.16 -1.06 1.55; O -0.81 1.80 1.69; Zn -2.44 -1.80 0.21; Sn 0.34 -2.05 2.44; O 0.37 -0.43 -3.38; O 2.23 2.16 1.51; Zn 0.50 2.26 -2.59; O -1.68 -2.67 -1.45; Sn -0.21 -2.22 -2.72; Zn -1.93 0.39 2.95; Sn 2.87 2.04 -0.43"}, "cell 2": {"from_its_crystal_eV": -9.67, "charge_correction_in_that_eV": 1.78, "film's_bonds_changed": {"broken": {"Sn–O": 3, "Zn–O": 9}, "made": {"Sn–O": 4, "Zn–O": 11}}, "neighbours_Å": "O 1.91, O 2.08, O 2.10, O 2.10, O 2.29, O 2.29", "guest's_Bader_charge_e": 2.7, "cell's_moment_μB": 0, "atoms_within_3.6_Å_of_the_guest_xyz": "O -1.11 -1.55 -0.07; O -1.26 0.46 1.60; O 1.70 -1.20 0.25; O -0.31 1.76 -1.11; O 1.36 1.53 1.02; O 0.65 -0.61 -2.11; Zn -2.66 -0.97 1.07; Zn 1.37 -2.42 -1.39; Zn 3.09 0.55 0.35; O -2.92 0.75 -1.13; Sn 1.13 3.01 -0.37; Zn -0.48 -0.68 3.14; O 2.50 1.68 -1.38"}}}}, "charges_with_no_value": {"0": "In r²SCAN an electron lies in the film, away from the guest, in most or all of the cells.", "+1": "In r²SCAN an electron lies in the film, away from the guest, in most or all of the cells.", "+2": "In r²SCAN an electron lies in the film, away from the guest, in most or all of the cells.", "+3": "In r²SCAN an electron lies in the film, away from the guest, in most or all of the cells."}, "run_times": ["the guest's starting places, by geometry alone, 2 runs: 5 to 6 s each on 4 vCPUs (AMD EPYC 9755).", "relaxations with a learned potential, and not DFT, 20 runs (106 atoms): 3 to 23 s each on one shared H100.", "relaxations at each charge, in r²SCAN at the searches' cutoff, in our DFT code, 2 runs (106 atoms): 75 to 90 s each on one H100.", "relaxations at each charge, in r²SCAN at the searches' cutoff, in our DFT code, 4 runs (106 atoms): 1 to 85 s each on 4 vCPUs (AMD EPYC 9755).", "single points in r²SCAN, then r²SCAN+rVV10, then PBEsol, with the search for lower states, in our DFT code, 4 runs (105 to 106 atoms): 123 to 235 s each on 8 vCPUs (AMD EPYC, AMD EPYC 9755).", "single points in HSE06, then DD-PBE0, with the search for lower states, in our DFT code, 2 runs (105 atoms): 32 to 37 s each on one H200.", "relaxations of the film with the guest taken out, in r²SCAN at the searches' cutoff, in our DFT code, 2 runs (105 atoms): 270 to 312 s each on 4 vCPUs (AMD EPYC 9755).", "single points in r²SCAN, with the search for lower states, in our DFT code, 2 runs (105 atoms): 51 to 68 s each on 8 vCPUs (AMD EPYC 9755).", "single points in HSE06, then DD-PBE0, with the search for lower states, in our DFT code, 2 runs (106 atoms): 29 to 35 s each on one H100.", "the free atom in r²SCAN, in our DFT code (1 atoms): 132 s on 8 vCPUs (AMD EPYC).", "the free atom in r²SCAN+rVV10, in our DFT code (1 atoms): 177 s on 8 vCPUs (AMD EPYC).", "the free atom in PBEsol, in our DFT code (1 atoms): 54 s on 8 vCPUs (AMD EPYC).", "the free atom in HSE06, in our DFT code (1 atoms): 108 s on 8 vCPUs (AMD EPYC).", "the free atom in DD-PBE0, in our DFT code (1 atoms): 217 s on 8 vCPUs (Intel Xeon).", "the guest's own crystal, relaxed in r²SCAN, in our DFT code (2 atoms): 23 s on 8 vCPUs (AMD EPYC).", "the guest's own crystal, relaxed in r²SCAN+rVV10, in our DFT code (2 atoms): 26 s on 8 vCPUs (AMD EPYC).", "the guest's own crystal, relaxed in PBEsol, in our DFT code (2 atoms): 13 s on 8 vCPUs (AMD EPYC)."]}